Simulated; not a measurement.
{"formula": "K2Pa2S5", "space_group": "Cmce", "property": "magnetic ordering temperature, exchange couplings and magnons", "method": {"name": "r²SCAN+rVV10 fit to collinear orders' energies, with a classical Monte Carlo", "program": "The DFT code and UppASD 6.0.2", "known_error": "Our tests had too few crystals with such spins to give its error."}, "notes": ["These values belong to the calculated collinear order, which may well not be the real one, and another order would have others.", "The couplings are from the energies of collinear orders, with the relaxed crystal held. 19 runs were made, in cells of up to 36 atoms. The k-meshes have 24 to 48 points.", "The Curie–Weiss temperature is much rougher than an ordering temperature, and can have the wrong sign where couplings compete.", "With the same couplings, quantum spins S would have mean-field and Curie–Weiss temperatures (S + 1)/S times as large as these classical ones.", "The remaining notes are on the crystal's structure and ground state.", "Few compounds of Pa have been made, so a missing competing phase is likelier than usual.", "A partly filled 5f shell has several states in r²SCAN, and a calculation can end in one that is up to 0.1 eV per atom above the lowest, with another gap and another ranking of the magnetic orders.", "r²SCAN puts the filled 5f levels of protactinium too high and the empty ones too low, so the real gap may be much wider than r²SCAN's.", "The ground state's two gaps alone don't show whether spin–orbit coupling has inverted the bands.", "r²SCAN+rVV10 can choose the wrong magnetic order, or give one to a crystal that really has none."], "caution": "Some of these results are doubtful; see the notes after them.", "values": {"curie_temperature_K": null}, "structure": {"cell": {"a": 15.268, "b": 7.602, "c": 7.606}, "sites": [["K", "8d", 0.2069, 0, 0], ["Pa", "8f", 0, 0.1594, 0.3405], ["S", "4a", 0, 0, 0], ["S", "16g", 0.114, 0.1468, 0.6465]], "relaxed_in": "r²SCAN+rVV10", "starting_structure": "a calculated one from the Alexandria database"}, "ground_state": {"method": "r²SCAN+rVV10", "program": "dft", "energy_above_hull_meV_per_atom": 0, "magnetic_order": "ferromagnetic", "kind_of_order_is_decided_in_this_method": false}, "notes_on_the_results": {"notes": ["Because of the f moments of Pa, none of the figures below is given as a value.", "They are fitted to E = −Σ J e·e over pairs of unit vectors, so a positive J favours parallel spins. There are 9 couplings, out to 7.8 Å, which take in those of longer bonds. Of the couplings, 1 is too small to tell from none, and taken as none. The fit misses the energies by 1.1 meV per spin, where those energies span 49 meV per spin. With only 8 of the couplings it misses by 2.8, so the others may be standing in for something else, and the results are rough. The spins are Pa 1.0 μB, by the orders' net moments. Spin–orbit coupling is left out, and the functional describes the f moments of Pa badly, so what follows may be far from the truth.", "The chief couplings in meV, each with the first atom's number of such neighbours: Pa–Pa +27.8 (1 at 3.43 Å), +13.3 (2 at 4.04 Å), +3.4 (2 at 4.04 Å), −2.2 (1 at 5.72 Å), −2.1 (1 at 5.72 Å), +7.9 (2 at 7.30 Å), −2.0 (2 at 7.30 Å), −3.4 (1 at 7.32 Å).", "All of one atom's couplings add up to: Pa +65.2 meV.", "In the model this order is stable against every small turn, so no spiral, canting or other order lies lower.", "In a classical Monte Carlo (UppASD) it orders at 64 K, against 252 K in mean field. In one direction its order has next to no stiffness, since its layers or chains are hardly coupled or since couplings cancel, and a lone layer or chain of such spins never quite orders. So the Monte Carlo's figure is only an estimate: the temperature at which the order spreads across the finite sample that was simulated, or across one of its layers. Whether and where the real crystal orders would depend on its anisotropy and on quantum fluctuations, which are left out. The Curie–Weiss temperature is +252 K for these classical spins.", "Magnons, by UppASD's linear spin-wave theory without anisotropy: their band is 224 meV wide, and some spins twist almost freely, at least in one direction, so no stiffness is given for the long waves.", "The remaining notes are on the crystal's structure and ground state.", "The ground state's moments on protactinium are the spins alone, without the orbital moments that spin–orbit coupling brings. The real moments on protactinium, and their order, may be quite different, or they may vanish.", "The magnetic order is undecided, since the lowest states are too close to rank with confidence."]}, "run_times": {"this_property": ["r²SCAN+rVV10 single point, 19 runs (spin-polarised): from 14 s to 79 s (both of those: 36 atoms, 24 k-points) on 16 vCPUs, summing to 13 min.", "UppASD, classical Heisenberg Monte Carlo temperature scan with the model's ground state and spin waves (4 spins and 24 couplings per cell, supercells of some thousands of spins): 50 s on 16 vCPUs (Intel Xeon).", "Together these used 3.7 vCPU-hours."]}}